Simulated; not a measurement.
{"formula": "Sr2GaGeSe5", "space_group": "Cmc2_1", "property": "electric field gradients and quadrupole couplings", "method": {"name": "r²SCAN+rVV10", "program": "dft", "known_error": "In our tests on 74 crystals, none a known magnet or with a U, 83 quadrupole couplings lay typically 10% from the measured ones, but small ones can be far off, and in four salts with nearly degenerate d orbitals Fe's Mössbauer splittings were mostly 1.6 to 3 times too large."}, "notes": ["The gradients are for atoms at rest. Vzz is the tensor's principal value of largest size. A coupling is the size of eQVzz/h, for the isotope's tabulated quadrupole moment Q (Stone, IAEA, INDC(NDS)-0833, 2021). A site's number counts its element's sites in the structure's order.", "The gradients are those of the magnetic state, whose order, uneven filling of the orbitals or slight distortion can give a site a gradient or an asymmetry that the structure's symmetry forbids. Where it makes a site's atoms differ, the largest is given. An NQR line leaves out the hyperfine field of that order, which would split it."], "caution": "Some of these results are doubtful; see the notes after them.", "structure": {"cell": {"a": 3.999, "b": 18.629, "c": 12.335}, "sites": [["Sr", "4a", 0, 0.1113, 0], ["Sr", "4a", 0, 0.1235, 0.3791], ["Ga", "4a", 0, 0.4339, 0.2341], ["Ge", "4a", 0, 0.2251, 0.6567], ["Se", "4a", 0, 0.0453, 0.6253], ["Se", "4a", 0, 0.2786, 0.0136], ["Se", "4a", 0, 0.3106, 0.305], ["Se", "4a", 0, 0.3546, 0.6861], ["Se", "4a", 0, 0.4978, 0.4001]], "relaxed_in": "r²SCAN+rVV10", "starting_structure": "a calculated one from the Alexandria database"}, "values": {"sites": {"Sr1": {"Vzz_1e21_V_per_m2": -4.19, "asymmetry": 0.42, "isotope": "87Sr", "quadrupole_coupling_size_MHz": 30.9, "highest_NQR_line_MHz": 5.08}, "Sr2": {"Vzz_1e21_V_per_m2": -1.74, "asymmetry": 0.96, "isotope": "87Sr", "quadrupole_coupling_size_MHz": 12.9, "highest_NQR_line_MHz": 1.98}, "Ga": {"Vzz_1e21_V_per_m2": 2.69, "asymmetry": 0.98, "isotope": "69Ga", "quadrupole_coupling_size_MHz": 11.1, "highest_NQR_line_MHz": 6.4}, "Ge": {"Vzz_1e21_V_per_m2": -6.12, "asymmetry": 0.13, "isotope": "73Ge", "quadrupole_coupling_size_MHz": 29.0, "highest_NQR_line_MHz": 4.83}, "Se1": {"Vzz_1e21_V_per_m2": -22.1, "asymmetry": 0.98}, "Se2": {"Vzz_1e21_V_per_m2": -22.5, "asymmetry": 0.57}, "Se3": {"Vzz_1e21_V_per_m2": -8.66, "asymmetry": 0.57}, "Se4": {"Vzz_1e21_V_per_m2": 27.7, "asymmetry": 0.28}, "Se5": {"Vzz_1e21_V_per_m2": 21.1, "asymmetry": 0.22}}}, "ground_state": {"method": "r²SCAN+rVV10", "program": "dft", "energy_above_hull_meV_per_atom": 79, "magnetic_order": "ferromagnetic", "kind_of_order_is_decided_in_this_method": false}, "notes_on_the_results": {"notes": ["By Löwdin's projections, Ga's p orbital along the axis of Vzz holds 0.56 electrons, and the two across it 0.59 each on average. These counts move charge from anions to cations, so they compare only between sites with like neighbours, and to about 0.03 electron. In our tests an imbalance of under 0.2 electron followed the gradient poorly.", "At Sr1, Sr2, Ge, Se1, Se2, Se3, Se4 and Se5, a coarser mesh of k-points may change the gradient by up to a quarter, or by 0.04 × 10²¹ V/m² where it is small.", "Where the asymmetry is near 1, Vzz's sign and axis say little.", "The remaining notes are on the crystal's structure and ground state.", "The magnetic order is undecided, since the lowest states are too close to rank with confidence. DFT often gives a metal weak moments that the real one lacks, so this one's may not be real."]}, "run_times": {"this_property": ["r²SCAN+rVV10 single point with electric field gradients, 2 runs (18 atoms, spin-polarised): 2.4 min (240 k-points) and 4.8 min (540 k-points) on 16 vCPUs (AMD EPYC).", "r²SCAN+rVV10 single point (18 atoms, 240 k-points, spin-polarised): 3.5 min on 16 vCPUs (Intel Xeon).", "Together these used 2.9 vCPU-hours."]}}